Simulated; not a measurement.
{"formula": "TbFeO3", "space_group": "Pnma", "property": "magnetic ground state among collinear orders", "method": {"name": "r²SCAN+U (U = 2.5 eV on Fe)", "program": "our DFT code", "known_error": "On oxides and halides with a U in our tests, it told rightly whether a magnet has a net moment or is an antiferromagnet in 158 of 184, missed measured ordered moments by 0.3 μB on average, and gave an order to 10 of 11 that really have none. Its competing phases and elements may have used one too. Put on one zero, their energies agreed within 0.13 meV per atom in nine of ten, but about one magnetic run in fifty ended in another state."}, "notes": ["The moments are spins alone, and a site's is that within a sphere whose radius is about 0.4 of its atom's shortest bond.", "Tb is calculated as trivalent, with its 4f electrons held in the core, so their moment and levels are left out. Its PAW file is pslibrary's, regenerated with an added f projector that was set by agreement with VASP.", "Tb's filled 4f level can really lie above the anions' bands, and narrow the gap greatly.", "In our tests on oxides, the gap in r²SCAN with a U missed measured ones by 0.5 eV on average, and was about as often too wide as too narrow."], "caution": "Some of these results are doubtful; see the notes after them.", "structure": {"cell": {"a": 5.61, "b": 7.638, "c": 5.297}, "sites": [["Tb", "4c", 0.0681, 0.25, 0.4812], ["Fe", "4a", 0, 0, 0], ["O", "4c", 0.462, 0.25, 0.6096], ["O", "8d", 0.1967, 0.5566, 0.6942]], "relaxed_in": "r²SCAN+U (U = 2.5 eV on Fe)", "starting_structure": "a measured one from the Crystallography Open Database"}, "values": {"magnetic_order_without_4f_moments": "antiferromagnetic", "kind_of_order_is_decided_in_this_method": true, "net_moment_without_4f_moments_μB_per_formula_unit": 0.0, "site_moments_without_4f_moments_μB": {"Fe": [3.93, -3.93]}, "list_of_orders": [{"order": "the ground state's order (spins opposed in all of the Fe–Fe pairs at 3.83 Å, all at 3.87 Å and none at 5.31 Å)", "energy_meV_per_magnetic_atom": -204}, {"order": "spins opposed in half of the Fe–Fe pairs at 3.83 Å, all at 3.87 Å and none at 5.31 Å", "energy_meV_per_magnetic_atom": -175}, {"order": "spins opposed in none of the Fe–Fe pairs at 3.83 Å, all at 3.87 Å and none at 5.31 Å", "energy_meV_per_magnetic_atom": -145}, {"order": "spins opposed in all of the Fe–Fe pairs at 3.83 Å, half at 3.87 Å and none at 5.31 Å", "energy_meV_per_magnetic_atom": -142}, {"order": "parallel spins", "energy_meV_per_magnetic_atom": 0}]}, "measured": ["The measured magnetic order of its Tb atoms is antiferromagnetic, with Fe in a G-type pattern and Tb also antiferromagnetic, by neutron diffraction, on a single crystal (Artyukhin et al., arXiv:1103.4275, 2011). The calculation holds the 4f electrons of Tb in the core, and so leaves out their moments.", "A real order can be non-collinear, or repeat over a longer distance than any of the few arrangements that are calculated."], "ground_state": {"method": "r²SCAN+U", "program": "our DFT code", "energy_above_hull_meV_per_atom": 0}, "notes_on_the_results": {"notes": ["By their coarse meshes of k-points, the list's energies can be several meV off.", "Learned potentials relaxed some other structures of this formula and put them higher, and DFT didn't calculate them, so one may still be lower.", "Spins are opposed in all of the Fe–Fe pairs at 3.82 Å and in all at 3.86 Å. The spins form alternating (110) layers, 2.3 Å apart. The pairs that O bridges at over 140° are Fe–O–Fe at 3.82 Å (144°) and 3.86 Å (145°), all opposed.", "This is the lowest state found from 18 collinear starts. The list's distances and energies, per Fe, are from rougher runs with fewer k-points, on the structure relaxed from parallel spins. With the two compared states relaxed and with the full k-points, this state lies 210 meV per Fe below parallel spins. The list leaves out further states, from −140 up."]}}